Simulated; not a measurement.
{"formula": "CuVO4", "space_group": "Imma", "property": "large polarons", "method": {"name": "r²SCAN+rVV10, by Fröhlich's model and Feynman's solution of it, from the band masses, the Born charges and the vibrations at Γ, with the response to a field in r²SCAN", "program": "dft", "known_error": "In our tests on six simple semiconductors and halides, the electrons' coupling lay within 20% of the value that follows from measurements in five (listed by Devreese, arXiv:cond-mat/0004497) and was half of it in CuCl (whose measured phonon we took from memory), and holes, edges of d or f bands and compounds of Pb, Bi or Po weren't tested."}, "notes": ["Masses are in electron masses, at the polar phonons' energy from each band edge, and α is the Fröhlich coupling. The model leaves out short-range forces, which can trap a carrier whatever its α.", "Here k is in the reciprocal vectors of the cell that is given."], "caution": "Some of these results are doubtful; see the notes after them.", "values": {"electron_frohlich_coupling": 5.77, "electron_polaron_binding_meV": null, "electron_polaron_mass_m_e": null, "hole_frohlich_coupling": 4.09, "hole_polaron_binding_meV": 142, "hole_polaron_mass_m_e": 5.8, "mean_longitudinal_polar_phonon_meV": 34}, "structure": {"cell": {"a": 5.588, "b": 6.104, "c": 7.448}, "sites": [["Cu", "4c", 0.25, 0.25, 0.25], ["V", "4e", 0, 0.25, 0.711], ["O", "8h", 0, 0.057, 0.2327], ["O", "8i", 0.2406, 0.25, 0.5796]], "relaxed_in": "r²SCAN+rVV10", "starting_structure": "a calculated one from the Alexandria database"}, "ground_state": {"method": "r²SCAN+rVV10", "program": "dft", "energy_above_hull_meV_per_atom": 83, "magnetic_order": "none"}, "notes_on_the_results": {"notes": ["ε∞ is 8.82 and ε₀ is too large to be sure of, and 1/ε∞ − 1/ε₀, as a mean over directions, is 0.110. The longitudinal polar modes that screen most lie between 11 and 102 meV. One mean stands for them only roughly.", "Electrons, at a point near k = (0.06, 0.54, 0): the conductivity mass is 2.8, and α uses ⟨√m⟩² = 4.8. Summed over the polar modes, α is 5.77, and with a mean phonon of 33 meV the length √(ħ/2mω) is 4.9 Å. The polaron is bound by 214 meV, and its mass is 34. With the band's anisotropy, the coupling adds to the polaron's mass, to first order, as α = 8.71 would in a round band. By direction and band, the masses run from about 0.94 to 23 or more, so one mass stands for them only roughly. The polaron's binding and mass count as no value, since so strongly coupled a carrier may well trap itself and hop, which a large polaron's model doesn't describe.", "Holes, at Γ: the conductivity mass is 1.8, and α uses ⟨√m⟩² = 2.3. Summed over the polar modes, α is 4.09, and with a mean phonon of 33 meV the length √(ħ/2mω) is 7.1 Å. The polaron is bound by 142 meV, and its mass is 5.8. With the band's anisotropy, the coupling adds to the polaron's mass, to first order, as α = 4.84 would in a round band. By direction and band, the masses run from about 0.89 to 14 or more, so one mass stands for them only roughly.", "Each band within 0.12 eV of an edge is calculated out to 0.4 Å⁻¹ from it, and interpolated smoothly between the calculated directions. The conductivity mass is from the carriers' mean squared speed in those bands, by Boltzmann's weights. Their kT is set to two fifths of the phonons' energy, so that a parabolic band's current would be carried at that energy.", "For the coupling and the range of masses, a band is taken as a parabola in each direction, which understates α and the polaron's mass where it flattens further out. Where it doesn't reach the phonons' energy, the parabola is fitted where it comes nearest to that, and is rough. In the coupling, a split-off band counts by its Boltzmann factor at 300 K, or is left out if it's over 0.04 eV away and flat in some direction. A polaron's mass is the conductivity mass times the factor that Feynman's whole solution gives for the ellipsoid that best fits its band.", "With so narrow a calculated gap, ε∞ and a light band's mass can be far off, and the polarons' values with them.", "The remaining notes are on the crystal's structure and ground state.", "Learned potentials relaxed some other structures of this formula and put them higher, and DFT didn't calculate them, so one may still be lower.", "In r²SCAN+rVV10, a gap as narrow as this crystal's is often half the real one, or less."]}, "run_times": {"this_property": ["r²SCAN+rVV10 finite-difference Γ-point phonons with their ground state, 2 runs (12 atoms): 79 s (192 k-points) and 4.7 min (9×9×9 k-mesh) on 16 vCPUs (AMD EPYC).", "r²SCAN DFPT permittivity and Born charges with their ground state (12 atoms, 192 k-points, further k-points of its own for the field's response): 22 s on 16 vCPUs (AMD EPYC).", "r²SCAN+rVV10 single point with band energies (12 atoms, 192 k-points, bands at 196 k-points): 11 s on 16 vCPUs (AMD EPYC).", "r²SCAN+rVV10 single point with band energies, 2 runs (12 atoms, 192 k-points): 15 s (bands at 49 k-points) and 23 s (bands at 169 k-points) on 4 vCPUs.", "Together these used 1.8 vCPU-hours."]}}